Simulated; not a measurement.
{"formula": "CsSnI3", "space_group": "Pnma", "property": "an insulator's quasiparticle gap, as photoemission measures it", "method": {"name": "G₀W₀, starting from the crystal as relaxed in r²SCAN+rVV10", "program": "dft", "settings": {"start": "r²SCAN"}, "as_run": ["G₀W₀ from r²SCAN, by the DFT code, on the structure that r²SCAN+rVV10 relaxed in the DFT code, with the screening's full dependence on frequency and without spin–orbit coupling or phonons."], "by_quantity": ["band gap, least direct gap: G₀W₀ from r²SCAN"], "in_general": "One step of many-body perturbation theory corrects a starting functional's band edges for screened exchange and correlation. Excitons, phonons and spin–orbit coupling, which usually lower absorption edges, are left out. Started from r²SCAN it averaged 0.1 eV above 24 simple solids' measured gaps, and started from HSE06 0.3, scattering by 0.2. From r²SCAN, shallow filled d levels left gaps too narrow, by 1.4 eV in CuCl and 0.5 in ZnO, probably partly because our basis is incomplete. The DFT code calculates the quasiparticle levels. Our own scripts extrapolate them in plane waves and k-points, interpolate the corrections onto the crystal's denser bands, and for heavy atoms may estimate spin–orbit coupling from its effect in r²SCAN.", "caveats": ["Two forms have this group. This is the black perovskite, and the yellow form is calculated apart."]}, "notes": ["G₀W₀ from r²SCAN, by the DFT code, on the structure that r²SCAN+rVV10 relaxed in the DFT code, with the screening's full dependence on frequency and without spin–orbit coupling or phonons."], "structure": {"cell": {"a": 8.816, "b": 12.326, "c": 8.381}, "sites": [["Cs", "4c", 0.07, 0.25, 0.526], ["Sn", "4a", 0, 0, 0], ["I", "4c", 0.0018, 0.25, 0.0623], ["I", "8d", 0.1992, 0.5311, 0.3055]], "relaxed_in": "r²SCAN+rVV10", "starting_structure": "a calculated one from the Materials Project"}, "values": {"band_gap_by_G₀W₀_from_r²SCAN_in_eV": 1.53, "least_direct_gap_by_G₀W₀_from_r²SCAN_in_eV": 1.53, "excess_of_the_least_direct_gap_over_the_band_gap_by_G₀W₀_from_r²SCAN_in_eV": 0}, "notes_on_the_results": {"notes": ["Band gap by G₀W₀: 1.53 eV, direct, at Γ.", "In r²SCAN without rVV10, G₀W₀'s two edge states lie 0.82 eV apart. With bare exact exchange in place of r²SCAN's exchange and correlation they would lie 4.6 eV apart, so screening takes back 3.1 eV. The quasiparticles' weights Z are 0.76 at the top and 0.76 at the bottom.", "Convergence: 16 k-points, with the screening and the empty bands cut off at 100 eV, give an unconverged 1.32 eV. Extrapolating the mesh, from 8 and 16 points, changes that by +0.05 eV. Extrapolating the basis, by runs with harder PAW files and cutoffs of up to 260 eV on a coarser mesh, and by a remainder that is fitted to higher cutoffs in small cells, changes it by +0.16 eV. The numerical error is about ±0.07 eV, mostly from the basis.", "Spin–orbit coupling narrows r²SCAN's gap by 0.32 eV, and with its effect on each edge G₀W₀ would give about 1.22 eV."], "on_the_method": {"caveats": ["The numerical error is about ±0.07 eV, mostly from the basis."], "uncertainty_of_the_calculation": {"band gap": "0.07 eV"}}}, "run_times": {"this_calculation": ["G₀W₀@r²SCAN quasiparticle energies with their ground state, 3 runs (20 atoms): from 52 s (4 k-points, 2,216 bands, 100 eV screening cutoff) to 3.5 min (1 k-point, 4,547 bands, 165 eV screening cutoff) on 16 vCPUs, summing to 5.5 min.", "G₀W₀@r²SCAN quasiparticle energies with their ground state, 3 runs (20 atoms): from 53 s (8 k-points, 2,216 bands, 100 eV screening cutoff) to 2.7 min (1 k-point, 8,834 bands, 260 eV screening cutoff) on 60 vCPUs (AMD EPYC), summing to 5.0 min.", "G₀W₀@r²SCAN quasiparticle energies with their ground state (20 atoms, 1 k-point, 2,216 bands, 100 eV screening cutoff): 52 s on 4 vCPUs (Intel Xeon).", "r²SCAN+rVV10 single point with band energies, 2 runs (20 atoms, 24 k-points, bands at 1 k-point): 22 to 44 s each on 4 vCPUs (Intel Xeon).", "r²SCAN single point (20 atoms, 18 k-points): 28 s on 4 vCPUs (Intel Xeon).", "r²SCAN single point (20 atoms, 54 k-points): 12 s on 16 vCPUs (AMD EPYC).", "r²SCAN single point with band energies, 5 runs (20 atoms, 24 k-points): from 10 s (bands at 10 k-points) to 22 s (bands at 52 k-points) on 16 vCPUs, summing to 65 s.", "r²SCAN+SOC single point with band energies (20 atoms, 24 k-points, with a search for the band edges over many further k-points): 43 s on 16 vCPUs (AMD EPYC).", "Together these used 7.2 vCPU-hours."]}}